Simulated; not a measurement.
{"formula": "Y4Sb2Te", "space_group": "I-42d", "property": "electric field gradients and quadrupole couplings", "method": {"name": "r²SCAN+rVV10", "program": "dft", "known_error": "In our tests on 74 crystals, none a known magnet or with a U, 83 quadrupole couplings lay typically 10% from the measured ones, but small ones can be far off, and in four salts with nearly degenerate d orbitals Fe's Mössbauer splittings were mostly 1.6 to 3 times too large."}, "notes": ["The gradients are for atoms at rest. Vzz is the tensor's principal value of largest size. A coupling is the size of eQVzz/h, for the isotope's tabulated quadrupole moment Q (Stone, IAEA, INDC(NDS)-0833, 2021).", "Spin–orbit coupling is left out, which can move the gradients at and beside Sb and Te. In our tests it moved some heavy elements' by next to nothing, and Bi's in Bi₂Se₃ by over half.", "The gradients are those of the magnetic state, whose order, uneven filling of the orbitals or slight distortion can give a site a gradient or an asymmetry that the structure's symmetry forbids. Where it makes a site's atoms differ, the largest is given. An NQR line leaves out the hyperfine field of that order, which would split it."], "caution": "Some of these results are doubtful; see the notes after them.", "values": {"sites": {"Y": {"Vzz_1e21_V_per_m2": -1.73, "asymmetry": 0.05}, "Sb": {"Vzz_1e21_V_per_m2": 7.62, "asymmetry": 0.26, "Vzz_axis": "at right angles to c", "isotope": "121Sb", "quadrupole_coupling_size_MHz": 100, "highest_NQR_line_MHz": 29.6}, "Te": {"Vzz_1e21_V_per_m2": 8.75, "asymmetry": 0.0}}}, "structure": {"cell": {"a": 9.143, "c": 9.162}, "sites": [["Y", "16e", 0.0732, 0.1774, 0.3046], ["Sb", "8d", 0.3726, 0.25, 0.125], ["Te", "4a", 0, 0, 0]], "relaxed_in": "r²SCAN+rVV10", "starting_structure": "a calculated one from the Alexandria database"}, "ground_state": {"method": "r²SCAN+rVV10", "program": "dft", "energy_above_hull_meV_per_atom": 69, "magnetic_order": "ferromagnetic"}, "notes_on_the_results": {"notes": ["By Löwdin's projections, Sb's p orbital along the axis of Vzz holds 1.28 electrons, and the two across it 1.31 each on average. These counts move charge from anions to cations, so they compare only between sites with like neighbours, and to about 0.03 electron. In our tests an imbalance of under 0.2 electron followed the gradient poorly.", "At Y and Te, a coarser mesh of k-points may change the gradient by up to a quarter, or by 0.04 × 10²¹ V/m² where it is small.", "The remaining notes are on the crystal's structure and ground state.", "DFT often gives a metal weak moments that the real one lacks, so this one's may not be real."]}, "run_times": {"this_property": ["r²SCAN+rVV10 single point with electric field gradients, 2 runs (14 atoms, spin-polarised): 39 s (256 k-points) and 2.2 min (8×8×8 k-mesh) on 16 vCPUs.", "r²SCAN+rVV10 single point (14 atoms, 256 k-points, spin-polarised): 50 s on 16 vCPUs (AMD EPYC).", "Together these used 59 vCPU-minutes."]}}